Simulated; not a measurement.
{"formula": "CaMg6MnO8", "space_group": "P4/mmm", "property": "band gap", "method": {"name": "HSE06, without phonons or spin–orbit coupling", "program": "dft", "known_error": "In our tests on eight chalcogenides of divalent manganese, HSE06 missed the measured gap by 0.3 eV on average, and was about 1 eV too narrow in the one oxide."}, "notes": ["Excitations within a partly filled d shell can absorb light far below this gap.", "The remaining notes are on the crystal's structure and ground state.", "r²SCAN+U can choose the wrong magnetic order, or give one to a crystal that really has none."], "caution": "The crystal's structure or ground state is in some doubt; see the notes after the results.", "values": {"band_gap_eV": 3.07, "gap_type": null, "least_direct_gap_eV": null, "sizes_of_the_largest_moments_within_atomic_spheres_μB": {"Mn": 4.13}}, "structure": {"cell": {"a": 4.354, "c": 8.642}, "sites": [["Ca", "1a", 0, 0, 0], ["Mg", "1c", 0.5, 0.5, 0], ["Mg", "1d", 0.5, 0.5, 0.5], ["Mg", "4i", 0, 0.5, 0.2548], ["Mn", "1b", 0, 0, 0.5], ["O", "2e", 0, 0.5, 0.5], ["O", "2f", 0, 0.5, 0], ["O", "2g", 0, 0, 0.2577], ["O", "2h", 0.5, 0.5, 0.2512]], "relaxed_in": "r²SCAN+U (U = 1.7 eV on Mn)", "starting_structure": "a calculated one from the Materials Project"}, "ground_state": {"method": "r²SCAN+U", "program": "dft", "energy_above_hull_meV_per_atom": 94, "band_gap_eV": 2.29, "magnetic_order": "antiferromagnetic"}, "notes_on_the_results": {"notes": ["Whether the gap is direct is left open, since the calculated cell, of 32 atoms, is nearly 16 copies of a smaller one, whose bands it folds together.", "The remaining notes are on the crystal's structure and ground state.", "Another structure of this formula, one from the Materials Project in space group P4/mmm too but with its atoms arranged differently, lies 19 meV per atom below the crystal."]}, "run_times": {"this_property": ["HSE06 single point with band energies (32 atoms, 32 k-points, bands at 1 k-point, spin-polarised): 40 s on 16 vCPUs (Intel Xeon)."]}}